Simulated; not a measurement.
{"series": "Loss of NiPr2 from M(NiPr2)2 as a radical, in the gas", "what_changes": "the central atom, M", "about": "These values are gathered from the members' own records, and the series may have further members that aren't given here. A pair of members is compared in the methods that have both. The methods disagree on it if two put it in opposite orders, each by more than any stated margin, and it's otherwise too close to tell if one is within that margin. Signs are counted likewise. A percentage is null where the mean size is within the margin. Agreement between methods doesn't show that they're right.", "quantities": [{"quantity": "the reaction's enthalpy at 298 K, in kJ/mol", "methods_and_checks": ["Single points, in Gaussian bases, on PBE0-D3(BJ) structures, with shared vibrational and spin–orbit terms. CCSD(T) is in a triple-zeta basis, with MP2's correction to quadruple zeta. A member may never have been made. The check that follows covers only the members that are marked as within it. On 36 measured main-group bond enthalpies (nearly all to H, halogens or alkyls, and none of them to Ga or In), ωB97M-V is off by a mean of 10 kJ/mol (3.1%), and passes the marks that were set beforehand."], "members": [{"member": "Mg(NiPr2)2", "ωB97M-V": 314.9, "PBE0-D3(BJ)": 289.0, "r²SCAN-D4": 278.3, "ωB97M(2)": 301.2, "CCSD(T)": 312.2}, {"member": "Zn(NiPr2)2", "ωB97M-V": 312.0, "PBE0-D3(BJ)": 294.9, "r²SCAN-D4": 286.7, "ωB97M(2)": 318.7, "CCSD(T)": 329.2}, {"member": "Se(NiPr2)2", "ωB97M-V": 156.8, "PBE0-D3(BJ)": 146.5, "r²SCAN-D4": 127.4, "ωB97M(2)": 162.1, "CCSD(T)": 158.2}, {"member": "Te(NiPr2)2", "ωB97M-V": 163.0, "PBE0-D3(BJ)": 152.5, "r²SCAN-D4": 132.9, "ωB97M(2)": 169.0, "CCSD(T)": 167.1}], "agreement": {"margin": 4.0, "all methods": {"on_each_member's_sign": {"agree": 4, "disagree": 0}, "on_each_pair's_order": {"agree": 5, "disagree": 0, "too_close_to_tell": 1}}, "PBE0-D3(BJ) against ωB97M-V": {"on_each_member's_sign": {"agree": 4, "disagree": 0}, "on_each_pair's_order": {"agree": 5, "disagree": 0, "too_close_to_tell": 1}, "mean_difference": -16.0, "mean_absolute_difference_as_percent_of_the_mean_size": 6.7, "mean_absolute_difference_in_changes_between_members_as_percent_of_their_mean_size": 8.6}, "r²SCAN-D4 against ωB97M-V": {"on_each_member's_sign": {"agree": 4, "disagree": 0}, "on_each_pair's_order": {"agree": 5, "disagree": 0, "too_close_to_tell": 1}, "mean_difference": -30.3, "mean_absolute_difference_as_percent_of_the_mean_size": 12.8, "mean_absolute_difference_in_changes_between_members_as_percent_of_their_mean_size": 5.6}, "ωB97M(2) against ωB97M-V": {"on_each_member's_sign": {"agree": 4, "disagree": 0}, "on_each_pair's_order": {"agree": 5, "disagree": 0, "too_close_to_tell": 1}, "mean_difference": 1.07, "mean_absolute_difference_as_percent_of_the_mean_size": 3.3, "mean_absolute_difference_in_changes_between_members_as_percent_of_their_mean_size": 9.9}, "CCSD(T) against ωB97M-V": {"on_each_member's_sign": {"agree": 4, "disagree": 0}, "on_each_pair's_order": {"agree": 5, "disagree": 0, "too_close_to_tell": 1}, "mean_difference": 5.0, "mean_absolute_difference_as_percent_of_the_mean_size": 2.7, "mean_absolute_difference_in_changes_between_members_as_percent_of_their_mean_size": 10.0}}}, {"quantity": "the length of the bond that breaks, in Å", "methods_and_checks": ["Relaxed in PBE0-D3(BJ), in the DFT code. On 33 measured gas-phase bond lengths, PBE0-D3(BJ) is off by a mean of 0.009 Å (0.5%), and passes the marks that were set beforehand."], "members": [{"member": "Mg(NiPr2)2", "PBE0-D3(BJ)": 1.913}, {"member": "Zn(NiPr2)2", "PBE0-D3(BJ)": 1.804}, {"member": "Se(NiPr2)2", "PBE0-D3(BJ)": 1.834}, {"member": "Te(NiPr2)2", "PBE0-D3(BJ)": 1.999}]}]}